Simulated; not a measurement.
{"formula": "Zr8ON2", "space_group": "C2/m", "property": "pair of antisites", "of": {"defect": "N and O on each other's sites", "charge": 0}, "method": {"name": "r²SCAN supercell, relaxed in a fixed cell", "program": "dft", "known_error": "It wasn't checked against measurement; in our tests larger cells changed it by up to 0.52 eV, and may change it by more where the two atoms aren't neighbours or leave their sites."}, "notes": ["Two nearby atoms of unlike elements, from among N and O, were exchanged in a supercell of 66 atoms that repeats every 9.8 Å, and all atoms were relaxed in the fixed cell."], "structure": {"cell": {"a": 10.286, "b": 7.688, "c": 4.88, "beta": 91.27}, "sites": [["Zr", "4i", 0.1741, 0, 0.7341], ["Zr", "4i", 0.3904, 0, 0.2469], ["Zr", "8j", 0.1058, 0.2143, 0.2387], ["O", "2a", 0, 0, 0], ["N", "4i", 0.3858, 0, 0.7399]], "relaxed_in": "r²SCAN", "starting_structure": "a calculated one from the Alexandria database"}, "values": {"energy_to_exchange_two_nearby_atoms_eV": 0.2}, "ground_state": {"method": "r²SCAN", "program": "dft", "energy_above_hull_meV_per_atom": 10, "magnetic_order": "none"}, "notes_on_the_results": {"notes": ["The cheapest pair is N–O (4.21 Å), whose exchange takes 0.20 eV.", "The mean distance to the atoms that were nearest to each site goes from 2.26 to 2.29 Å with O on N's site (5 Zr, which end at 2.18 to 2.44 Å) and from 2.26 to 2.24 Å with N on O's site (6 Zr).", "A learned potential (PET-OMat) gave DFT its first guesses, and found no other low minimum by pushing the atoms around this pair, leaving aside any in which it goes back. Also relaxed: N–O (4.19 Å), at the same energy. The relaxation kept any symmetry that the pair has, which may be all that stops its atoms from going back."]}, "run_times": {"this_property": ["The learned potential PET-OMat, relaxations of a supercell with an antisite pair (66 atoms, 2 defect positions): 28 s on 16 vCPUs (AMD EPYC).", "r²SCAN relaxation in a fixed cell, 3 runs (66 atoms, 16 k-points): from 40 s (5 steps) to 59 s (4 steps) on 16 vCPUs (AMD EPYC), summing to 2.5 min.", "r²SCAN single point, 6 runs (66 atoms): from 66 s (16 k-points, spin-polarised) to 5.2 min (128 k-points) on 16 vCPUs (AMD EPYC), summing to 15 min.", "r²SCAN single point, 2 runs (11 atoms): 7 s (96 k-points) and 39 s (768 k-points) on 4 vCPUs.", "Together these used 4.9 vCPU-hours.", "Its runs, timed or not, include those on the perfect crystal."]}}